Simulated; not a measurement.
{"formula": "Ca2ZnBiSb", "space_group": "Cmc2_1", "property": "piezoelectric response", "method": {"name": "r²SCAN+rVV10, from the Berry phases and stresses of strained cells, the Born charges and the vibrations at Γ, at 0 K, with the response to a field in r²SCAN", "program": "dft", "known_error": "In our tests of r²SCAN on three crystals like wurtzite, d₃₃ was 2 to 20% from the measured one, and a soft crystal's coefficients, or those whose electrons' and atoms' parts largely cancel, can be much further off."}, "notes": ["The coefficients are the independent ones of one domain, in Voigt's notation, with x along a and y in the plane of a and b. e is for a held strain, and d for a free crystal. Both change sign in the inverted crystal.", "The remaining notes are on the crystal's structure and ground state.", "Without spin–orbit coupling, the gap in r²SCAN+rVV10 of a compound of Pb, Bi or Po can be far wider than the real one, as it is in PbTe and Bi₂Te₃.", "With spin–orbit coupling a gap in r²SCAN+rVV10 is usually too narrow, so it needn't be nearer the real one than the gap without."], "caution": "Some of these results are doubtful; see the notes after them.", "structure": {"cell": {"a": 4.579, "b": 17.199, "c": 7.186}, "sites": [["Ca", "4a", 0, 0.0167, 0], ["Ca", "4a", 0, 0.1993, 0.2861], ["Zn", "4a", 0, 0.4101, 0.16], ["Bi", "4a", 0, 0.1705, 0.7607], ["Sb", "4a", 0, 0.4324, 0.779]], "relaxed_in": "r²SCAN+rVV10", "starting_structure": "a calculated one from the Open Quantum Materials Database"}, "values": {"largest_longitudinal_e_C_per_m2": 1.28, "largest_longitudinal_d_pC_per_N": 34.5, "largest_shear_d_pC_per_N": 38.8, "size_of_hydrostatic_d_pC_per_N": 14.1, "largest_longitudinal_g_mV_m_per_N": 120, "largest_thickness_coupling_k2_percent": 12.3, "largest_shear_thickness_coupling_k2_percent": 12.3, "largest_clamped_film_e31f_C_per_m2": 1.07, "largest_harvesting_figure_GPa": 4.3, "e_C_per_m2": {"e15": -0.08, "e24": -0.2, "e31": -0.31, "e32": -0.58, "e33": 1.28}, "d_pC_per_N": {"d15": -2.5, "d24": -12.0, "d31": -7.7, "d32": -12.7, "d33": 34.5}, "elastic_constants_GPa": {"C11": 100, "C12": 35.4, "C13": 26.3, "C22": 76.5, "C23": 19.3, "C33": 50.2, "C44": 16.8, "C55": 32.9, "C66": 39.5}}, "ground_state": {"method": "r²SCAN+rVV10", "program": "dft", "energy_above_hull_meV_per_atom": 0, "magnetic_order": "none"}, "notes_on_the_results": {"notes": ["The longitudinal e is largest in size along c, at +1.28 C/m². Of that, +0.32 comes from the electrons with the atoms held, and +0.96 from the atoms' shifts, to which the vibration at 61 cm⁻¹ (51% Bi, 32% Ca and 14% Sb, by kinetic energy) gives +0.65.", "A plate's most nearly longitudinal thickness vibration has a coupling k² of up to 12.3%, with the plate's normal along c. Along it, the static permittivity with the cell held is 26.5, and the stiffness against stretching is 50 GPa. A shear thickness vibration's k² is up to 12.3%, with the normal along (x, y, z) = (0.00, 0.57, 0.82). Its motion is along (x, y, z) = (0.00, 0.77, −0.64), with an e of 0.80 C/m² in size and a stiffness at zero field of 20.8 GPa. The static permittivity along that normal is 24.5.", "In a film that its substrate holds in the plane, the transverse coefficient e₃₁,f, which is the charge on its faces for a stretch in the plane, is up to 1.07 C/m² in size, with the film's normal along c. With that normal, e₃₁,f is −1.07 C/m² for a stretch along (x, y, z) = (0.00, 1.00, 0.00), against −0.99 for one across that. Of the −1.07, −0.20 comes from the electrons with the atoms held, and −0.87 from the atoms' shifts. The harvesting figure e₃₁,f²/ε is up to 4.3 GPa, with the normal along c, where the film's relative permittivity is 30.2.", "In size, the largest longitudinal d is 34.5 pC/N, along c. The largest voltage coefficient g of a plate with electrodes on its faces, which is d over the free crystal's permittivity, both along its normal, is 120 mV m/N, along c. The largest shear coefficient of any cut is 38.8 pC/N in size, with the field along (x, y, z) = (0.00, 0.55, 0.84), and the shear in a plane that contains the field. The hydrostatic coefficient, which is the polarisation that an equal pressure on all sides gives, is 14.1 pC/N in size. For a field along the polar axis, in whichever sense gives the larger result, the least of the three principal strain coefficients is −12.7 pC/N.", "Spin–orbit coupling closes the gap in r²SCAN+rVV10, so these values, which leave it out, may be far off."]}, "run_times": {"this_property": ["r²SCAN+rVV10 finite-difference Γ-point phonons with their ground state (10 atoms, 160 k-points): 2.5 min on 16 vCPUs (AMD EPYC).", "r²SCAN DFPT permittivity and Born charges with their ground state (10 atoms, 160 k-points, further k-points of its own for the field's response): 1.8 min on 16 vCPUs (AMD EPYC).", "r²SCAN+rVV10 single point with Berry-phase polarisation, 7 runs (10 atoms, 700 k-points): 34 to 68 s each on 16 vCPUs (AMD EPYC), summing to 5.5 min.", "Together these used 2.6 vCPU-hours."]}}